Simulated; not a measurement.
{"fragment": "CCN", "formula": "C2N", "face": "MnP-type RhSi(011)", "about": "Part of a survey of atoms and small clusters of C, B, Si and P, some with N or O, which a precursor or co-reactant might leave in the thermal atomic layer deposition of RhSi on itself. The slab was cut from the crystal at rev-vdW-DF2's lattice (a = 5.570, b = 3.107, c = 6.393 Å), and is 7.0 Å thick, with its lowest 50% of atoms held and Si outermost. In rev-vdW-DF2 it had the lowest surface energy of 38 endings of 9 low-index faces that aren't polar, each in its smallest cell, at chemical potentials midway between those of the film's equilibria with its two neighbouring solids. In rev-vdW-DF2's tests of this slab with Cl, CO and an adatom, a finer k-mesh than the energies' moved an energy of adsorption by up to 0.02 eV (1.2%), and more held layers by 0.05 eV (3.8%), where the percentages are of those energies' mean size. The film is taken to be this form of the crystal, though it may grow in another, or be amorphous.", "method": "Plane-wave PAW DFT. rev-vdW-DF2 made the structures and vibrations, from starts that learned potentials proposed, and r²SCAN+rVV10, optB88-vdW and RPBE are single points on those structures. optB88-vdW is close kin to rev-vdW-DF2, so their agreement shows little, and RPBE has no dispersion, so it binds large fragments too weakly. A star marks what is adsorbed. Each fragment is alone in its cell on a clean face, where a film that grows is crowded and rough. Energies are electronic, with no zero-point energy unless they say so. The slab is Rh48Si48, with its lowest 48 atoms held, in a cell of 1.58 nm² by 22.5 Å, with a dipole correction. Its k-mesh is 2×2 shifted for structures and 2×2 shifted for energies, which are extrapolated from a Gaussian smearing of 0.2 eV. Each energy had a search for lower electronic states. rev-vdW-DF2's also tested for a magnet, and the other methods have spin only where it found one. Free molecules and solids were relaxed in rev-vdW-DF2 too, in cells and meshes of their own, and each method has one cutoff for them and the slab. Atoms count as bonded within 1.22 times the sum of their covalent radii plus 0.1 Å, and hollows of different stacking aren't told apart. Wavenumbers are with the slab held still, so by the reduced mass the stretch of a bond to one of its atoms is too low, by up to about half where that atom is much the lighter.", "search": "The learned potential PET-MAD relaxed 112 starts, which were made by docking it at random sites. It then tried 64 changes to the lowest. Another learned potential relaxed 144 more starts. DFT relaxed 5 of the proposed structures.", "known_errors": ["Against 9 binding energies of H, O and small molecules on Ru, Rh and Ir, derived from measurements, the mean absolute error was 0.33 eV (29% of the mean size) in rev-vdW-DF2, 0.49 (43%) in r²SCAN+rVV10, 0.33 (29%) in optB88-vdW and 0.29 (25%) in RPBE. In rev-vdW-DF2, all of them were too strong. RPBE's error is mostly that of NH₃ and two alkanes, which it binds too weakly or not at all. In rev-vdW-DF2, 7 differences between them of over 0.2 eV (0.61 on average) were 25% off, and 100% had the right sign. So rev-vdW-DF2 missed our pass mark (0.2 eV and 25%, with differences under 50% off and 85% right in sign). Trends between faces are barely tested. No measured case had a halogen, a precursor or a large ligand, or was on Mo or a compound.", "No measured case had B, Si, P, a bare cluster or a C–C scission, and the error in an energy of formation grows with each atom.", "A random 75 early fragments were searched again, about three times as hard and from another seed. In rev-vdW-DF2 that found a state over 0.1 eV lower (3% of a mean formation energy) in 6 of them, by at most 0.8 eV. The larger ones among them had had about 50 to 65 starts on PET-MAD, where later ones have 112."], "formation_energy_eV": {"reaction": "2 CH4(g) + NH3(g) → CCN* + 5.5 H2(g)", "rev-vdW-DF2": 4.72, "r²SCAN+rVV10": 5.26, "optB88-vdW": 4.6, "RPBE": 5.53, "range": "0.93 eV, 18% of their mean size (0.66 eV without RPBE)", "signs": "agree"}, "in_rev-vdW-DF2": {"bonded": "C to 2 Rh and 1 Si; N to 1 Si", "bonds_to_the_slab_Å": {"C1–Si(s)": [1.85], "C1–Rh(s)": [2.18, 2.26], "N3–Si(s)": [1.87]}, "own_bonds_Å": {"C1–C2": 1.34, "C2–N3": 1.23}, "bader_charge_e": -1.58, "bader_charges_e": {"C1": -0.8, "C2": 0.68, "N3": -1.47}, "work_function_eV": {"clean": 4.84, "with_it": 4.98}, "d_band_centre_of_the_bonded_atoms_when_clean_eV": -2.06, "largest_move_of_a_slab_atom_Å": 0.34, "poses_and_their_eV_above_it_on_the_structures_mesh": [["C to 2 Rh and 1 Si; N to 1 Si", 0.0], ["C to 1 Rh and 1 Si; C to 1 Si; N to 1 Si", 0.29], ["C to 1 Rh and 1 Si; C to 1 Si; N to 1 Si", 0.37], ["C to 2 Rh and 1 Si; C to 1 Rh and 1 Si; N to 1 Si", 0.42]], "structure_Å": "C1 0.00 0.00 0.95; C2 -1.00 0.75 1.42; N3 -2.01 1.40 1.66; Rh(s) -0.70 -1.11 -0.79; Rh(s) 0.83 1.45 -0.58; Si(s) 1.59 -0.74 0.34; Si(s) -2.97 2.17 0.26"}, "run_times": ["a search for a fragment's poses with the learned potential PET-MAD (99 atoms): 449 s on 16 vCPUs (AMD EPYC).", "relaxations with a learned potential, and not DFT (99 atoms): 23 s on one shared H100.", "rev-vdW-DF2 relaxation of a slab, 6 runs (96 to 99 atoms): 34 to 343 s each on 16 vCPUs (AMD EPYC, Intel Xeon).", "rev-vdW-DF2 single point on a slab, with a search for lower electronic states, 3 runs (96 to 99 atoms): 20 to 252 s each on 16 vCPUs (AMD EPYC).", "r²SCAN+rVV10 single point on a slab, with a search for lower electronic states, 2 runs (96 to 99 atoms): 98 to 278 s each on 16 vCPUs (AMD EPYC, Intel Xeon).", "optB88-vdW single point on a slab, with a search for lower electronic states, 2 runs (96 to 99 atoms): 34 to 156 s each on 16 vCPUs (AMD EPYC, Intel Xeon).", "RPBE single point on a slab, with a search for lower electronic states, 2 runs (96 to 99 atoms): 19 to 59 s each on 16 vCPUs (AMD EPYC, Intel Xeon).", "rev-vdW-DF2 force constants of an adsorbate by finite differences in the DFT code (99 atoms): 393 s on 16 vCPUs (AMD EPYC)."]}